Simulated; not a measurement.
{"formula": "ZrSnO4", "space_group": "I4_1/a", "property": "phonon spectrum", "method": {"name": "harmonic phonons by finite displacements in r²SCAN", "program": "Our DFT code for the forces and phonopy 4.13 for the interpolation, with our own scripts for the force constants and sums", "known_error": "In our tests of r²SCAN, 11 of 136 crystals with a measured structure had an imaginary mode, and in 7 crystals whose lowest mode was at 20i to 73i cm⁻¹, VASP's lay within 9 cm⁻¹ of it."}, "notes": ["The force constants are from frozen waves at 4 distinct wavevectors, on a superlattice that is at least 10 Å across.", "The LO–TO splitting is from Born charges and ε∞ found by perturbation theory in our DFT code with r²SCAN.", "The optical frequencies at Γ are without the shift of the longitudinal modes.", "The zone's boundary is listed only where a wave doubles the cell.", "The dispersion's lines are in the reciprocal axes of the conventional cell, and run from Γ up to the wave that doubles the primitive cell. A point with * is interpolated, which is least sure for the lowest branches, and can make a real mode imaginary. At ζ = 0 the longitudinal modes have their shift for that direction.", "A negative frequency is an imaginary one.", "Wavevectors q are in the reciprocal axes of the conventional cell.", "The values leave out spin–orbit coupling.", "The remaining notes are on the crystal's structure and ground state.", "The gap in r²SCAN is typically 20 to 30% too narrow, by our tests."], "caution": "Some of these results are doubtful; see the notes after them.", "values": {"has_imaginary_modes": true, "most_imaginary_frequency_cm-1": -70, "most_imaginary_at": "q = (0, 0, 1)", "highest_frequency_cm-1": 752, "optical_frequencies_at_gamma_cm-1": [-65, 47, 47, 83, 144, 144, 207, 234, 234, 237, 242, 247, 247, 275, 312, 318, 357, 357, 417, 418, 418, 462, 462, 541, 600, 600, 615, 642, 672, 695, 723, 723, 725], "highest_longitudinal_frequency_at_gamma_cm-1": 743, "frequencies_at_zone_boundary_cm-1": {"q = (0, 0, 1)": [-70, -70, 49, 49, 63, 63, 137, 137, 197, 197, 203, 203, 219, 219, 259, 259, 277, 277, 368, 368, 404, 404, 460, 460, 484, 484, 601, 601, 604, 604, 664, 664, 720, 720, 724, 724], "q = (1/2, 0, 1/2)": [-70, -18, 108, 129, 144, 149, 168, 176, 193, 198, 206, 220, 225, 231, 253, 266, 280, 323, 333, 354, 372, 392, 419, 460, 490, 504, 525, 575, 594, 637, 660, 693, 703, 722, 731, 751], "q = (1/2, 1/2, 0)": [94, 94, 105, 105, 125, 125, 154, 154, 206, 206, 241, 241, 246, 246, 257, 257, 321, 321, 353, 353, 393, 393, 451, 451, 493, 493, 532, 532, 631, 631, 644, 644, 719, 719, 732, 732]}, "dispersion_cm-1": {"(ζ, 0, 0)": {"ζ = 0": [-65, 0, 0, 0, 47, 83, 144, 144, 168, 207, 234, 234, 237, 242, 247, 275, 284, 312, 318, 357, 357, 417, 418, 462, 462, 491, 541, 600, 615, 642, 672, 695, 723, 723, 725, 743], "ζ = 1/2*": [-67, -47, 82, 131, 141, 168, 176, 178, 183, 189, 204, 227, 230, 236, 247, 255, 281, 310, 338, 354, 360, 417, 447, 447, 479, 499, 523, 578, 592, 640, 663, 679, 714, 721, 732, 750], "ζ = 1": [-70, -70, 49, 49, 63, 63, 137, 137, 197, 197, 203, 203, 219, 219, 259, 259, 277, 277, 368, 368, 404, 404, 460, 460, 484, 484, 601, 601, 604, 604, 664, 664, 720, 720, 724, 724]}, "(ζ, ζ, 0)": {"ζ = 0": [-65, 0, 0, 0, 47, 83, 144, 144, 168, 207, 234, 234, 237, 242, 247, 275, 284, 312, 318, 357, 357, 417, 418, 462, 462, 491, 541, 600, 615, 642, 672, 695, 723, 723, 725, 743], "ζ = 1/4*": [35, 65, 68, 81, 133, 145, 159, 162, 166, 207, 220, 228, 244, 244, 263, 272, 283, 313, 337, 349, 363, 417, 427, 453, 472, 497, 527, 581, 607, 643, 662, 673, 712, 726, 727, 748], "ζ = 1/2": [94, 94, 105, 105, 125, 125, 154, 154, 206, 206, 241, 241, 246, 246, 257, 257, 321, 321, 353, 353, 393, 393, 451, 451, 493, 493, 532, 532, 631, 631, 644, 644, 719, 719, 732, 732]}, "(0, 0, ζ)": {"ζ = 0": [0, 0, 0, 47, 47, 60, 83, 144, 144, 207, 234, 234, 237, 247, 247, 275, 307, 312, 318, 357, 357, 418, 418, 462, 462, 541, 600, 600, 612, 615, 670, 672, 695, 723, 723, 725], "ζ = 1/2*": [-33, -33, 36, 36, 51, 78, 110, 142, 142, 212, 212, 226, 238, 238, 246, 259, 297, 301, 361, 361, 368, 409, 409, 476, 476, 522, 601, 601, 608, 609, 666, 668, 708, 724, 724, 725], "ζ = 1": [-70, -70, 49, 49, 63, 63, 137, 137, 197, 197, 203, 203, 219, 219, 259, 259, 277, 277, 368, 368, 404, 404, 460, 460, 484, 484, 601, 601, 604, 604, 664, 664, 720, 720, 724, 724]}}, "density_of_states": {"bin_width_cm-1": 40, "percent_of_modes": [1, 3, 6, 8, 6, 10, 9, 5, 6, 3, 5, 4, 5, 3, 3, 5, 5, 4, 8], "percent_imaginary": 2.4}, "mean_frequency_cm-1": null, "zero_point_energy_meV_per_atom": null, "vibrational_entropy_J_per_K_mol_atoms": null, "isochoric_heat_capacity_J_per_K_mol_atoms": null}, "structure": {"origin_choice": 2, "cell": {"a": 5.088, "c": 10.625}, "sites": [["Zr", "4a", 0, 0.25, 0.125], ["Sn", "4b", 0, 0.25, 0.625], ["O", "16f", 0.2078, 0.0178, 0.2833]], "relaxed_in": "r²SCAN", "starting_structure": "a calculated one from the Open Quantum Materials Database"}, "ground_state": {"method": "r²SCAN", "program": "our DFT code", "energy_above_hull_meV_per_atom": 82, "magnetic_order": "none"}, "notes_on_the_results": {"notes": ["There are imaginary modes at 3 of the 4 wavevectors that were calculated. The lowest calculated mode is 70i cm⁻¹ at the zone-boundary point q = (0, 0, 1). It has 82% of its kinetic energy on O and 13% on Sn, and moves the atoms mostly perpendicular to c. O moves furthest. So the crystal would distort at 0 K, unless zero-point motion prevents it. Heat can make such a structure stable, which harmonic phonons can't show.", "The sums over the modes don't count as values, since they need every mode to be real. With every imaginary mode, which is 2.4% of all, taken as a real one of the same size, the sums over the zone give a mean frequency of 367 cm⁻¹, a zero-point energy of 68.3 meV per atom, and at 298 K an entropy of 20.1 and a heat capacity of 18.8 J/(K·mol of atoms).", "The remaining notes are on the crystal's structure and ground state.", "Another structure of this formula, one from Alexandria in space group Cmmm, lies 41 meV per atom below the crystal."]}, "run_times": {"this_property": ["Our DFT code, r²SCAN single point, 11 runs (12 atoms, 128 k-points): 10 to 28 s each on 4 vCPUs, summing to 3.5 min.", "Our DFT code, r²SCAN single point, 32 runs (24 atoms, 64 k-points): 9 to 17 s each on 16 vCPUs, summing to 6.2 min.", "Our DFT code, r²SCAN DFPT permittivity and Born charges with their ground state (12 atoms, 75 k-points, further k-points of its own for the field's response): 8 s on 16 vCPUs (AMD EPYC).", "phonopy, phonon spectrum and thermal properties from given force constants (12 atoms): 20 s on 4 vCPUs (Intel Xeon).", "phonopy, phonon density of states from given force constants (12 atoms): 8 s on 4 vCPUs (Intel Xeon).", "phonopy, phonon dispersion from given force constants (12 atoms): 1 s on 4 vCPUs (Intel Xeon).", "Together these used 2.0 vCPU-hours."]}}